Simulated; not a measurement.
{"formula": "IrZnGa4", "space_group": "I4/mcm", "property": "relaxed structure and formation energy", "method": {"name": "r²SCAN", "program": "dft", "known_error": "On alloys and other crystals with few anions or none in our tests, it missed measured formation enthalpies by 0.05 eV per atom and volumes by 1.5% on average. Its competing phases and elements may have used any of our builds. Put on one zero, their energies agreed within 0.13 meV per atom in nine of ten, but about one magnetic run in fifty ended in another state."}, "notes": ["A learned potential took the relaxation's first steps, and DFT finished it. No distortion of lower symmetry was looked for, except any that an order of spins or orbitals brings, so the crystal may be unstable against one.", "The values with spin–orbit coupling rest on a further run, with no atom moved. All the others leave it out.", "The hull is built from a list of measured and predicted phases of these elements, in the same method. Most of those were relaxed by a learned potential and then loosely by DFT, which in a few left the potential's cell as it was.", "In our tests the cohesive energies of 22 transition metals missed by 0.4 eV per atom on average, and a compound carries its elements' errors in proportion.", "The states at the Fermi level are averaged over about 0.1 eV.", "The formation energy is relative to fcc Ir, hcp Zn and α-Ga.", "Our list of phases has no other structure of this formula, so none was compared."], "structure": {"cell": {"a": 6.31, "c": 9.888}, "sites": [["Ir", "4a", 0, 0, 0.25], ["Zn", "4c", 0, 0, 0], ["Ga", "16l", 0.1494, 0.6494, 0.1415]], "relaxed_in": "r²SCAN", "before_relaxation": {"source": "a calculated one from the Alexandria database", "space_group": "I4/mcm", "cell": {"a": 6.36, "c": 10.052}, "sites": [["Ir", "4a", 0, 0, 0.25], ["Zn", "4c", 0, 0, 0], ["Ga", "16l", 0.15, 0.65, 0.1394]]}}, "values": {"formation_energy_eV_per_atom": -0.253, "energy_above_hull_meV_per_atom": 38, "cohesive_energy_eV_per_atom": 3.58, "band_gap_eV": 0.0, "states_at_fermi_level_per_eV_per_atom": 0.4, "unenhanced_sommerfeld_coefficient_mJ_per_K2_per_mol_of_atoms": 0.94, "density_g_per_cm3": 9.05, "volume_Å3_per_atom": 16.4, "magnetic_order": "none", "formation_energy_with_spin_orbit_eV_per_atom": -0.248, "band_gap_with_spin_orbit_eV": 0.0, "states_at_fermi_level_with_spin_orbit_per_eV_per_atom": 0.39, "dimensions_of_bonding": 3, "is_polar": false, "nearest_neighbours_Å": {"Ir–Zn": 2.47, "Ir–Ga": 2.63}, "neighbours": {"Ir": "2 Zn at 2.47 Å and 8 Ga at 2.63 Å", "Zn": "2 Ir at 2.47 Å (180° apart) and 8 Ga at 2.78 Å", "Ga": "2 Ir at 2.63 Å, 5 Ga (1 at 2.67, 2 at 2.80 and 2 at 2.86 Å) and 2 Zn at 2.78 Å"}, "lowest_mixture_of_other_formulas": [{"formula": "Ir3Ga16", "space_group": "Ccce", "share_of_atoms": 0.633, "formation_energy_eV_per_atom": -0.278, "structure_is_by_analogy": true}, {"formula": "IrZnGa2", "space_group": "P4_2/mnm", "share_of_atoms": 0.267, "formation_energy_eV_per_atom": -0.432, "structure_is_from": "our own calculations"}, {"formula": "Zn", "share_of_atoms": 0.1}], "energy_above_that_mixture_meV_per_atom": 38}, "notes_on_the_results": {"notes": ["No lower state came from starting with parallel or opposed spins."]}, "run_times": {"relaxation_and_ground_state": ["The learned potential PET-MAD, first guess at the structure, which DFT may not use (12 atoms): 17 s on 4 vCPUs (AMD EPYC).", "r²SCAN single point, 8 runs (12 atoms): from 9 s (6×6×6 k-mesh, light settings) to 20 s (200 k-points, spin-polarised, light settings) on 4 vCPUs (AMD EPYC), summing to 2.1 min.", "r²SCAN single point, 4 runs (24 atoms, spin-polarised, light settings): from 11 s (100 k-points) to 14 s (108 k-points) on 16 vCPUs (AMD EPYC), summing to 49 s.", "r²SCAN relaxation, 2 runs (12 atoms): 9 s (200 k-points, 6 steps) and 14 s (432 k-points, 5 steps) on 16 vCPUs (AMD EPYC).", "r²SCAN single point with band energies (12 atoms, 245 k-points, bands at 105 k-points): 10 s on 16 vCPUs (AMD EPYC).", "r²SCAN single point with density of states (12 atoms, 5×5×5 k-mesh, 10×10×10 k-mesh for the density of states): 10 s on 16 vCPUs (AMD EPYC).", "r²SCAN+SOC single point with density of states (12 atoms, 5×5×5 k-mesh, 10×10×10 k-mesh for the density of states): 21 s on 16 vCPUs (AMD EPYC).", "Together these used 40 vCPU-minutes."]}}